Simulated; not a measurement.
{"formula": "HfTi4Nb", "space_group": "P2_1/m", "property": "Bader charges", "method": {"name": "r²SCAN, with Bader's analysis of the density", "program": "our DFT code", "known_error": "In our tests on over 100 crystals, our DFT code's and VASP's mean charges of an element differed by 0.01 e in the median, and by about 0.3 e at most, in perchlorates, where our DFT code's match a calculation with all the electrons."}, "notes": ["Sites are numbered by element in the order of the structure's list, and are given only where an element's atoms differ by 0.05 e or more.", "A Bader charge is not an oxidation state: in a salt it's usually smaller, and in an alloy it also counts how the atoms share the space.", "Our own script averages the atoms' charges, and gives any maximum of the density on a bond between two like atoms of a non-metal or metalloid to those atoms.", "Electrons between the atoms, as in an electride, count as an atom's unless the density has a maximum there.", "The values leave out spin–orbit coupling.", "The remaining notes are on the crystal's structure and ground state.", "r²SCAN can give a metal moments that are too large, or that the real one lacks, and can choose the wrong order."], "caution": "The crystal's structure or ground state is in some doubt; see the notes after the results.", "values": {"mean_charges_e": {"Hf": -0.37, "Ti": 0.33, "Nb": -0.95}, "charges_of_unlike_sites_e": {"Ti1": 0.18, "Ti2": 0.4, "Ti3": 0.31, "Ti4": 0.43}, "mean_basin_volumes_Å3": {"Hf": 24.5, "Ti": 15.9, "Nb": 23.2}}, "structure": {"cell": {"a": 7.522, "b": 3.303, "c": 9.365, "beta": 107.18}, "sites": [["Hf", "2e", 0.1833, 0.25, 0.0525], ["Ti", "2e", 0.4651, 0.25, 0.8711], ["Ti", "2e", 0.513, 0.25, 0.3762], ["Ti", "2e", 0.81, 0.25, 0.6814], ["Ti", "2e", 0.8605, 0.25, 0.2206], ["Nb", "2e", 0.1622, 0.25, 0.5452]], "relaxed_in": "r²SCAN", "starting_structure": "a calculated one from the Alexandria database"}, "ground_state": {"method": "r²SCAN", "program": "our DFT code", "energy_above_hull_meV_per_atom": 82, "magnetic_order": "antiferromagnetic"}, "notes_on_the_results": {"notes": ["The remaining notes are on the crystal's structure and ground state.", "In its magnetic order, a distortion strains the crystal by up to 0.3% and shifts atoms by up to 0.04 Å, which is averaged out in the structure that is given."]}, "run_times": {"this_property": ["Our DFT code, r²SCAN single point with Bader charges (24 atoms, 216 k-points, spin-polarised): 2.1 min on 16 vCPUs (AMD EPYC)."]}}